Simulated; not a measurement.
{"material": "amorphous Ge₃₂Te₆₈", "nominal_atomic_percent": {"Ge": 32.0, "Te": 68.0}, "how_its_cells_were_made": "A learned potential (a NEP) cooled 6 melts of about 100 atoms (starting temperature 1200 K) at 0.7 K/ps, under 0.3 GPa, and another, PET-MAD, annealed them. VASP, in r²SCAN+rVV10 without spin, then relaxed each glass's atoms and volume at 0 K. The melts were cooled under a load, which was chosen to bring six trial glasses near their measured densities. So fast a quench leaves more disorder than a real glass has, and the composition may really crystallise or unmix.", "cell": "Number 2 of 6. One cell's values scatter about the glass's.", "atoms_in_the_cell": {"Ge": 32, "Te": 68}, "structure": {"method": "A learned potential's quench, last relaxed in r²SCAN+rVV10 by our DFT code.", "cubic_cell_side_angstrom": 15.131, "positions_angstrom": {"Ge": [[1.14, 4.9, 8.13], [14.29, 14.48, 0.16], [13.58, 14.65, 6.86], [5.44, 4.88, 5.0], [11.04, 4.07, 12.78], [8.96, 1.37, 15.13], [8.5, 6.76, 3.24], [6.72, 0.48, 11.66], [0.6, 2.51, 1.85], [5.97, 11.62, 1.25], [10.4, 1.7, 11.85], [9.81, 7.77, 11.74], [4.04, 10.46, 4.68], [11.18, 2.09, 7.73], [11.75, 10.47, 9.41], [9.03, 10.43, 2.66], [14.04, 3.3, 10.68], [13.52, 9.2, 12.76], [8.47, 2.89, 3.82], [13.37, 12.52, 11.64], [2.24, 14.2, 5.67], [11.09, 12.05, 5.44], [2.88, 10.25, 13.1], [3.61, 14.82, 9.24], [0.2, 5.49, 13.69], [4.87, 7.94, 11.07], [4.09, 3.08, 3.79], [3.6, 7.28, 6.45], [0.43, 11.13, 5.21], [1.02, 7.05, 4.25], [6.23, 8.2, 13.1], [10.83, 5.47, 5.99]], "Te": [[5.38, 1.0, 4.76], [1.5, 0.49, 0.5], [14.94, 13.89, 4.65], [13.33, 5.58, 9.55], [3.48, 14.28, 3.29], [0.35, 8.37, 2.09], [10.19, 14.82, 13.57], [5.68, 14.1, 7.75], [10.96, 3.47, 4.33], [11.41, 9.34, 2.47], [6.97, 8.78, 2.56], [4.39, 1.46, 11.0], [14.62, 5.0, 4.83], [12.36, 12.1, 3.21], [8.68, 11.12, 5.19], [13.16, 2.87, 1.49], [12.81, 7.05, 5.62], [1.4, 2.96, 10.08], [3.67, 10.19, 10.61], [10.96, 14.37, 6.55], [12.37, 1.25, 10.06], [10.18, 8.42, 9.21], [8.4, 9.63, 12.91], [10.43, 6.8, 1.59], [14.05, 6.02, 0.88], [3.61, 6.81, 3.84], [6.45, 12.98, 11.78], [8.55, 0.57, 2.51], [10.82, 4.65, 8.6], [0.78, 8.72, 13.77], [8.55, 12.33, 0.93], [3.92, 4.93, 7.56], [1.83, 4.61, 0.84], [2.71, 11.8, 6.68], [12.36, 11.37, 13.94], [5.07, 13.64, 14.79], [1.93, 10.86, 2.94], [1.59, 13.71, 10.56], [3.32, 5.93, 11.71], [11.96, 7.08, 13.17], [2.56, 12.63, 14.17], [10.77, 12.46, 10.77], [5.63, 12.59, 3.96], [7.04, 4.71, 2.47], [12.51, 0.17, 1.88], [1.54, 2.51, 4.31], [2.24, 1.04, 7.42], [4.16, 2.88, 1.16], [7.29, 12.38, 9.21], [6.8, 5.77, 13.79], [14.02, 14.89, 12.74], [13.72, 3.21, 13.31], [1.28, 6.84, 10.1], [4.53, 9.14, 14.82], [1.17, 8.33, 6.56], [12.69, 10.61, 6.95], [6.67, 1.8, 13.93], [5.43, 9.02, 7.16], [8.34, 5.52, 11.53], [8.53, 1.41, 10.03], [8.69, 6.89, 5.85], [14.86, 12.93, 8.65], [14.53, 11.87, 0.46], [10.09, 3.71, 0.11], [7.21, 2.8, 6.11], [6.53, 7.43, 9.15], [14.12, 9.71, 10.26], [13.77, 2.13, 6.88]]}}, "density": {"method": "The volume that VASP's r²SCAN+rVV10 gave after the learned potential's quench.", "known_error": "It was about 4% under the measured density in 32 chalcogenide glasses and films.", "g_per_cm3": 5.27}, "thermal_conductivity": {"method": "Calculated by the harmonic theory of Allen and Feldman, in r²SCAN+rVV10 without spin, by our plane-wave PAW DFT code. That relaxed the cell's atoms again at its volume, to 0.003 eV/Å, and found its force constants by perturbation theory, at 300 eV and Γ. They were interpolated to 4×4×4 wavevectors, with the long-ranged forces of the Born charges. A mode's diffusivity sums its couplings to the others by the heat flux, and we gave that sum's delta function a Gaussian's standard deviation of 0.28 meV, which is four spacings of the lower half of the modes. The modes have Bose–Einstein statistics, and the structure is frozen at every temperature. Anharmonicity, the long free paths of sound waves, any electrons' heat and a film's interfaces are left out.", "known_error": "It usually reads low, and it failed its check on changes. For about 35 chalcogenide glasses and films at room temperature, it gave a median of about 0.75 of the measured value, and 0.6 to 1.15 for eight in ten. Most bulk selenides read about 0.7, as did Ge₂Sb₂Te₅, the best-measured film, while one laboratory's films and two Te-rich glasses mostly read high. It followed the changes among bulk Ge–Ga–Se glasses, but among like tellurides it did worse than assuming none. Other temperatures are unchecked, and many such glasses soften or crystallise below 600 K.", "at_300_k_w_per_m_k": 0.131, "along_x_y_and_z_at_300_k_w_per_m_k": [0.146, 0.128, 0.118], "by_temperature_w_per_m_k": {"100 K": 0.123, "150 K": 0.128, "200 K": 0.129, "250 K": 0.13, "300 K": 0.131, "400 K": 0.131, "500 K": 0.131, "600 K": 0.132}}, "dielectric_response": {"method": "Perturbation theory in r²SCAN+rVV10 by our DFT code, on one shifted k-point, with the ions' part from the harmonic modes at Γ. One soft mode can dominate that part in a cell.", "known_error": "These weren't checked against measurements, and defect levels in a quenched cell's gap can inflate them. In 99 chalcogenide cells the electronic constant was a median 6% above that of a method in VASP, and the static one 9%. In this cell, the program warned that the k-points may be too few for this response.", "electronic_dielectric_constant": 17.4, "static_dielectric_constant": 29.1, "mean_born_charges_e": {"Ge": 2.11, "Te": -0.99}}, "run_times": ["r²SCAN+rVV10 relaxation, perturbation theory with a field and Allen–Feldman sums in our DFT code (100 atoms): 3,050 s on 16 vCPUs (AMD EPYC)."]}